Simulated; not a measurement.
{"formula": "Sc6CuSn2", "space_group": "P-62m", "property": "magnetic moments under pressure", "method": {"name": "r²SCAN, from cells of slightly less and more volume with the shape and atoms relaxed, at 0 K", "program": "dft", "known_error": "In our tests of r²SCAN on three strongly magnetic metals, the net moment's fall with pressure was within 12% of the measured one in two of them, but three times too small in YFe₂, and in 29 crystals whose d ln m/d ln V was 1 or more, another meta-GGA found no magnetic order in half, and typically differed by a factor of two in the rest."}, "notes": ["The values leave out spin–orbit coupling.", "The remaining notes are on the crystal's structure and ground state.", "r²SCAN can give a metal moments that are too large, or that the real one lacks, and can choose the wrong order."], "values": {"log_moment_slope_with_log_volume": -1.16, "hydrostatic_bulk_modulus_GPa": 68.4}, "structure": {"cell": {"a": 7.863, "c": 3.772}, "sites": [["Sc", "3f", 0.4, 0, 0], ["Sc", "3g", 0.7571, 0, 0.5], ["Cu", "1a", 0, 0, 0], ["Sn", "2d", "1/3", "2/3", 0.5]], "relaxed_in": "r²SCAN", "starting_structure": "a calculated one from the Alexandria database"}, "ground_state": {"method": "r²SCAN", "program": "dft", "energy_above_hull_meV_per_atom": 27, "magnetic_order": "ferromagnetic"}, "notes_on_the_results": {"notes": ["With 2% less and more volume (steps of 0.02 in ln V), and the shape and atoms relaxed, in the same magnetic order, the pressure changes by +1.41 and −1.32 GPa, which is a bulk modulus of 68.4 GPa. Each 1% of volume changes a by 0.04% and c by 0.92%.", "The integral of the spin density's size, which is 0.54 μB per atom, changes by +2.21% when squeezed and by −2.44% when stretched, so d ln m/d ln V is −1.16. The net moment changes by +0.146 and −0.157 μB per formula unit."]}, "run_times": {"this_property": ["r²SCAN relaxation in a fixed cell, 7 runs (9 atoms, 637 k-points, spin-polarised): from 20 s to 70 s (both of those: 2 steps) on 16 vCPUs, summing to 4.8 min."]}}